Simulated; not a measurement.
{"formula": "PbS", "space_group": "Fm-3m", "property": "a dopant's or impurity's charge states, levels and formation energy", "of": {"defect": "Sr on Pb's site"}, "series": ["Guests on Pb's site in PbS (Fm-3m)", "Sr on Pb's site in different crystals"], "results": {"r²SCAN+rVV10": {"method": {"name": "r²SCAN+rVV10 supercell at one k-point, searched from several starting structures in PBEsol, corrected for its size, and set against HSE06's band edges, with the energies of the states that are stable or nearly so from a larger supercell of 128 atoms at four k-points", "program": "VASP 6.6.1 for the supercells and the alignment of the band edges, and our DFT code for the host's permittivities, gap in HSE06 and competing phases, with our own scripts for the search, the relaxations and the size correction", "known_error": "As it's run here, against 16 measured levels of s and p elements on a site (12 in Si or Ge), this method was 0.09 eV off on average, or 7% of the gap (34% at worst), where guessing mid-gap is 31% off. That passed our mark. It gave no value for 2 more. For impurities of all sorts it missed our pass mark in Ge, since it lacked over a fifth of the levels and it often mistook the change from one guest to another: 29 levels were 24% of the gap off on average, and mostly too high. The tests of the method as it's run here weren't blind: the calculation, and our rules for which values count, were refined after results on those cases had been seen, though nothing was fitted to them. Formation energies were checked only for 8 interstitial 3d metals in Si, and were 0.43 eV (16%) from measured ones on average, and mostly too low.", "formation_energies": "They are VASP's, all lowered by 0.02 eV, which is our DFT code's difference from it on single points at a charge of 0, each with its own elements. That is because VASP's PAW files here are lighter."}, "values": {"host_band_gap_in_HSE06_eV": 0.8, "stable_charges": [0], "transition_levels": [], "formation_energy_with_fermi_level_at_valence_band_top_eV": {"0": 0.11}, "formation_energy_with_fermi_level_in_mid_gap_eV": 0.11, "growth_for_these_energies": {"favours_the_defect": "most", "chemical_potentials_from_elements_at_0_K_eV": {"Sr": -3.68, "Pb": 0.0}, "in_equilibrium_with": ["solid SrPbS₂ from OQMD"]}}, "bader_charges": {"method": "Bader's partition of r²SCAN+rVV10's density in our DFT code, on VASP's structures and spins, in units of e. They are usually much smaller than formal charges.", "by_the_cell's_charge": {"0": {"guest": 1.51, "atom_that_it_replaces": 1.06, "nearest_neighbours": [{"element": "S", "count": 6, "mean_charge": -1.13, "in_the_perfect_crystal": -1.06}]}}}, "second_code": {"method": "Our DFT code repeated the stable states in r²SCAN+rVV10 as single points on VASP's structures and spins, with its own PAW files and its own energies of the elements. It then searched each for a lower electronic state, with the spin free and the atoms held. The structures, the band edges, any change in a larger supercell and any hydrogen-like estimate are taken from the first calculation, so those aren't checked.", "formation_energy_from_the_elements_in_mid_gap": {"VASP_eV": -3.55, "dft_eV": -3.57, "difference_as_percent": -0.6}, "search_by_charge": {"0": "It found no state more than 0.05 eV lower."}}}, "HSE06": {"method": {"name": "HSE06 supercell at one k-point, with the atoms relaxed from where r²SCAN+rVV10 left them after a search in PBEsol, and corrected for its size, with r²SCAN+rVV10's changes of energy in a larger supercell of 128 atoms at four k-points", "program": "Our DFT code, after the semilocal runs in VASP 6.6.1, with our own scripts for the search, the relaxations and the size correction", "known_error": "As it's run here, against 18 measured levels of s and p elements on a site (13 in Si or Ge), this method was 0.08 eV off on average, or 9% of the gap (36% at worst), and mostly too high, where guessing mid-gap is 32% off. That passed our mark. For impurities of all sorts it missed our pass mark in Ge, since it lacked over a fifth of the levels and it often mistook the change from one guest to another: 30 levels were 24% of the gap off on average, and mostly too high. The tests of the method as it's run here weren't blind: the calculation, and our rules for which values count, were refined after results on those cases had been seen, though nothing was fitted to them."}, "values": {"host_band_gap_eV": 0.8, "stable_charges": [0], "transition_levels": []}}, "DD-RSH-CAM": {"method": {"name": "DD-RSH-CAM supercell at one k-point, with the atoms relaxed from where r²SCAN+rVV10 left them after a search in PBEsol, and corrected for its size, with r²SCAN+rVV10's changes of energy in a larger supercell of 128 atoms at four k-points", "program": "Our DFT code, after the semilocal runs in VASP 6.6.1, with our own scripts for the search, the relaxations and the size correction", "known_error": "As it's run here, against 16 measured levels of s and p elements on a site (13 in Si or Ge), this method was 0.10 eV off on average, or 10% of the gap (42% at worst), and mostly too high, where guessing mid-gap is 31% off. That passed our mark. It gave no value for 2 more. For impurities of all sorts it missed our pass mark in Ge, since it lacked over a fifth of the levels and it often mistook the change from one guest to another: 30 levels were 23% of the gap off on average, and mostly too high. The tests of the method as it's run here weren't blind: the calculation, and our rules for which values count, were refined after results on those cases had been seen, though nothing was fitted to them."}, "values": {"host_band_gap_eV": 0.59, "stable_charges": [0], "transition_levels": []}}}, "agreement": "The functionals r²SCAN+rVV10, HSE06 and DD-RSH-CAM agree that this defect stays neutral, with no donor or acceptor level. These results aren't independent: the hybrids start from r²SCAN+rVV10's structures and spins, or from each other's, and try no other charge, and r²SCAN+rVV10 takes HSE06's band edges.", "formation_energy_from_the_elements_in_mid_gap": {"about": "The guest comes from its element at 0 K, and any atom that it replaces returns to its own, so no compound limits their chemical potentials. The Fermi level is in the middle of HSE06's gap, and each method has its own lowest charge there. The elements have r²SCAN's structures and magnetic orders in each method, but for weak moments and moves worth under 0.05 eV, and any change that r²SCAN found in a larger supercell is added in each. Unless it's noted otherwise, the r²SCAN and rev-vdW-DF2 values are VASP's, shifted by our DFT code's difference from it on single points in r²SCAN. The HSE06 value comes from the same code and supercells as its levels, with no dispersion forces. The rev-vdW-DF2 value comes from single points in VASP on r²SCAN's structures and spins, at each charge within 0.5 eV of the lowest in r²SCAN. HSE06's and rev-vdW-DF2's formation energies haven't been checked against measurements.", "r²SCAN+rVV10": {"program": "VASP, shifted towards our DFT code", "charge": 0, "energy_eV": -3.57}, "HSE06": {"program": "our DFT code", "charge": 0, "energy_eV": -3.51, "by_charge_with_fermi_level_at_valence_band_top_eV": {"0": -3.51}}, "rev-vdW-DF2": {"program": "VASP, shifted towards our DFT code", "charge": 0, "energy_eV": -3.35}, "agreement": {"on_the_sign": "they agree", "spread_eV": 0.22, "spread_as_percent_of_the_mean_size": 6}}, "explaining_quantities": {"about": "These are for the first supercell, and the charges that came out stable, except those whose energy is only an estimate. Each functional relaxes from the last one's structure, and stops once it's predicted to gain under 8 meV more (16 in r²SCAN, after its first step), so distances may be a few hundredths of an Å off its own minimum, or still the last one's. One k-point can split bonds that should be equal, by as much as 6% for a soft centre in a narrow gap, and so a splitting of that size doesn't show a real distortion. A guest's move off its site may be false too. Orbitals are Kohn–Sham ones at the supercell's one k-point, which misses the band edges, and count from that functional's own valence-band top with no correction for the cell's charge, so they aren't transition levels. The nearest atoms needn't all be bonded.", "host_band_edges_on_r²SCAN+rVV10's_structure_with_the_mean_potentials_aligned": {"r²SCAN+rVV10": {"valence_band_top_eV": 0.0, "conduction_band_bottom_eV": 0.6}, "HSE06": {"valence_band_top_eV": -0.15, "conduction_band_bottom_eV": 0.66}}, "host_static_permittivity_in_r²SCAN_principal_values": [217.1, 217.1, 217.1], "r²SCAN+rVV10": {"moments_and_shares": "within VASP's atomic spheres", "nearest_atoms_of_the_replaced_atom_Å": {"S": [2.97, 2.97, 2.97, 2.97, 2.97, 2.97]}, "by_charge": {"0": {"no_atom_moved_in_this_functional": true, "nearest_atoms_Å": {"S": [2.98, 2.98, 2.98, 2.98, 2.98, 2.98]}, "guest_off_its_site_Å": 0.0, "largest_move_of_a_host_atom_Å": 0.03, "the_cell's_moment_μB": 0, "highest_filled_orbital": {"eV": -0.37, "percent_on_the_guest": 0}, "lowest_empty_orbital": {"eV": 0.96, "percent_on_the_guest": 0}}}}, "HSE06": {"moments_and_shares": "Hirshfeld's and Voronoi's, in our DFT code", "nearest_atoms_of_the_replaced_atom_Å": {"S": [2.97, 2.97, 2.97, 2.97, 2.97, 2.97]}, "by_charge": {"0": {"no_atom_moved_in_this_functional": true, "nearest_atoms_Å": {"S": [2.98, 2.98, 2.98, 2.98, 2.98, 2.98]}, "guest_off_its_site_Å": 0.0, "largest_move_of_a_host_atom_Å": 0.03, "the_cell's_moment_μB": 0, "highest_filled_orbital": {"eV": -0.42, "percent_on_the_guest": 0}, "lowest_empty_orbital": {"eV": 1.19, "percent_on_the_guest": 0}}}}, "DD-RSH-CAM": {"moments_and_shares": "Hirshfeld's and Voronoi's, in our DFT code", "nearest_atoms_of_the_replaced_atom_Å": {"S": [2.97, 2.97, 2.97, 2.97, 2.97, 2.97]}, "by_charge": {"0": {"nearest_atoms_Å": {"S": [2.95, 2.95, 2.95, 2.96, 2.96, 2.96]}, "guest_off_its_site_Å": 0.0, "largest_move_of_a_host_atom_Å": 0.03, "the_cell's_moment_μB": 0, "highest_filled_orbital": {"eV": -0.46, "percent_on_the_guest": 0}, "lowest_empty_orbital": {"eV": 0.98, "percent_on_the_guest": 0}}}}}, "structure": {"host": {"relaxed_in": "r²SCAN+rVV10", "relaxed_by": "our DFT code", "cell": {"a": 5.942}, "sites": [["Pb", "4a", 0, 0, 0], ["S", "4b", 0.5, 0.5, 0.5]], "starting_structure": "a measured one from the Crystallography Open Database"}, "defect_in_r²SCAN+rVV10": {"supercell_vectors_Å": [[8.913, 0.0, -8.913], [0.0, 8.913, -8.913], [8.913, 8.913, 0.0]], "the_16_nearest_atoms_from_the_guest_by_charge_Å": {"0": [["S", 0.0, -2.98, 0.0], ["S", 0.0, 2.98, 0.0], ["S", 2.98, 0.0, -0.02], ["S", -2.98, 0.0, 0.01], ["S", 0.02, 0.0, -2.98], ["S", -0.01, 0.0, 2.98], ["Pb", 0.0, -2.98, 2.97], ["Pb", 2.97, -2.98, -0.01], ["Pb", 2.97, 2.98, -0.01], ["Pb", 0.0, 2.98, 2.97], ["Pb", 0.0, 2.98, -2.97], ["Pb", -2.97, 2.98, 0.0], ["Pb", 2.98, 0.0, -2.98], ["Pb", -2.98, 0.0, 2.98], ["Pb", -2.98, -2.98, 0.0], ["Pb", 0.0, -2.98, -2.98]]}}}, "notes": {"on all the methods": ["Charges from +2 to −2 were calculated, in a supercell of 54 atoms whose images lie 12.6 Å apart. There, at one mean-value k-point, away from Γ, VASP relaxed 20 defect structures with PBEsol, and then, with r²SCAN+rVV10, the best at each charge that the defect held. A relaxation stops, often at its first step in the second functional, once it is predicted to gain under 4 meV more in the first or 8 meV in the second (16 after its first step), and that gain is counted. One that runs out of steps may have up to 50 meV left. The size correction (after Kumagai and Oba) uses a static permittivity of over 200. Of the structures in PBEsol, 4 began from random distortions, at a charge of 0. Where PBEsol left other forms near the best there, the lowest few were relaxed in r²SCAN+rVV10 too. That stage found no clearly lower state that is counted.", "An electron that might trap itself beside it wasn't sought.", "Only the nearest neighbours are listed, so longer bonds may be left out.", "Every value leaves out spin–orbit coupling, which in r²SCAN+rVV10 narrows the host's gap by 0.48 eV (82%).", "The host was relaxed with its symmetry kept. On a coarser k-mesh that both codes took, VASP's gap with the supercell's PAW files differs from our DFT code's in HSE06 by +0.011 eV (+1.4%), and in DD-RSH-CAM by +0.051 eV (+8.7%). The conduction-band bottom is set by our DFT code's gap, so depths below it from VASP's cells would change by as much against VASP's own.", "DD-RSH-CAM's share of exact exchange comes from the electronic permittivity in r²SCAN, and wasn't made self-consistent. Fitted to the screening in the random-phase approximation on r²SCAN's bands, its inverse range is 1.22 Å⁻¹.", "Spin–orbit coupling closes the host's gap in r²SCAN, or nearly does, and may invert its bands, so that gap's change may understate how far the edges move.", "The search can still miss a lower structure. In 91 settled defects of a random sample, twelve further random starting structures at each charge that they held lowered the least energy at some Fermi level by over 0.1 eV in 11, in r²SCAN's first supercell. The median of those falls was 0.4 eV (17% of the gap), and the largest 1.9 eV. Counting unstable charges too, 27 of 424 states fell by over 0.1 eV. This record's values include no such further random structures.", "To scale any error here, 0.1 eV is 12% of this crystal's gap in HSE06. The tests and other runs of ours that the methods' notes cite mostly used earlier builds of the programs."], "on r²SCAN+rVV10": ["Aligned by the mean electrostatic potential, HSE06's valence-band top lies 0.15 eV below r²SCAN+rVV10's, and its conduction-band bottom 0.06 eV above r²SCAN+rVV10's, whose gap is 0.60 eV with the supercell's settings. Unless it is said below, a deep level stays put while those edges move, so its depth changes by that edge's shift.", "With r²SCAN+rVV10, VASP also relaxed the states that are stable or nearly so in a larger supercell, of 128 atoms whose images lie 16.8 Å apart, and corrected them likewise. That changed their energies by +0.13 eV at 0. In that cell they and the perfect crystal were last relaxed with four k-points in place of one, which by itself changed their energies by up to 0.03 eV. The results include those changes, while the structures are the first cell's. Any other charge takes the change of the nearest one that was repeated. Counting from the valence-band top, the first cell alone gave no level in the gap. A still larger cell might move the formation energy by up to as much again, either way.", "The defect is neutral at every Fermi level, with no level in the gap.", "At a charge of 0, it has 6 S at 2.98 Å, where Pb had 6 S at 2.97 Å.", "With the Fermi level at the valence-band top, the formation energy is 2.08 eV at a charge of +2. By these runs that charge is never stable, and in a larger cell the defect may not keep it.", "The chemical potentials rest on energies at 0 K in r²SCAN+rVV10, by our DFT code, of the elements, the host and any competing phases, each relaxed within its symmetry and searched for lower magnetic states in small cells. Those phases were picked from lists of known and predicted crystals by earlier calculations and learned potentials' estimates, so one may have been missed. Unmeasured cells that seem to be only the host with a little of the guest weren't counted.", "The formation energy depends only on the difference between the two chemical potentials, and other pairs may give the same.", "The potentials depend on a compound of which our lists have no measured structure. If it isn't really so stable, the defect would usually cost less."], "on HSE06": ["Our DFT code then relaxed the perfect cell and two of the defect's structures in HSE06, on the same lattice but without dispersion forces. The perfect cell's atoms hardly moved. The valence-band top is the perfect cell's highest level, moved by HSE06's step from its k-point to the true top, and the gap of 0.8 eV is HSE06's by our DFT code.", "At each structure's end our DFT code searched for a lower electronic state, with the net spin free. The atoms were held in that search, so it can miss a state that is lower only once they have moved. For the states that count it found none more than 0.03 eV lower.", "With r²SCAN+rVV10, VASP also relaxed the states that are stable or nearly so in a larger supercell, of 128 atoms whose images lie 16.8 Å apart, and corrected them likewise. That changed their energies by +0.13 eV at 0. In that cell they and the perfect crystal were last relaxed with four k-points in place of one, which by itself changed their energies by up to 0.03 eV. HSE06 wasn't run in that cell, and its energies at those charges are given the same changes. Any other charge takes the change of the nearest one that was repeated.", "The defect is neutral at every Fermi level, with no level found in the gap. No positive state was found to be stable in the gap. No negative state was found to be stable in the gap.", "Counting from the valence-band top, the study from r²SCAN+rVV10's energies, in the same gap, has no level in the gap.", "At a charge of 0, it has 6 S at 2.98 Å, where Pb had 6 S at 2.97 Å.", "The defect's own relaxation in HSE06 gained 0.04 eV at +2 and 0.00 eV at 0."], "on DD-RSH-CAM": ["Our DFT code then relaxed the perfect cell and two of the defect's structures in DD-RSH-CAM, on the same lattice but without dispersion forces. The perfect cell's atoms hardly moved. The valence-band top is the perfect cell's highest level, moved by DD-RSH-CAM's step from its k-point to the true top, and the gap of 0.6 eV is DD-RSH-CAM's by our DFT code. DD-RSH-CAM's share of exact exchange falls from 100% at short range to 7% at long range, which is the inverse of the crystal's electronic permittivity, and is half way between at 0.4 Å.", "At each structure's end our DFT code searched for a lower electronic state, with the net spin free. The atoms were held in that search, so it can miss a state that is lower only once they have moved. For the states that count it found none more than 0.03 eV lower.", "With r²SCAN+rVV10, VASP also relaxed the states that are stable or nearly so in a larger supercell, of 128 atoms whose images lie 16.8 Å apart, and corrected them likewise. That changed their energies by +0.13 eV at 0. In that cell they and the perfect crystal were last relaxed with four k-points in place of one, which by itself changed their energies by up to 0.03 eV. DD-RSH-CAM wasn't run in that cell, and its energies at those charges are given the same changes. Any other charge takes the change of the nearest one that was repeated.", "The defect is neutral at every Fermi level, with no level found in the gap. No positive state was found to be stable in the gap. No negative state was found to be stable in the gap.", "Counting from the valence-band top, the study from r²SCAN+rVV10's energies, in HSE06's gap of 0.8 eV, has no level in the gap.", "At a charge of 0, it has 6 S at 2.96 Å, where Pb had 6 S at 2.97 Å.", "The defect's own relaxation in DD-RSH-CAM gained 0.03 eV at +2 and 0.00 eV at 0."]}, "run_times": ["HSE06 single point, with a search for lower states, in our DFT code (54 atoms): 236 s on 8 vCPUs (AMD EPYC).", "HSE06 relaxation, with a search for lower states, in our DFT code, 3 runs (54 atoms): 85 to 278 s each on 8 vCPUs (AMD EPYC).", "HSE06 band edges of the host in our DFT code (2 atoms): 5 s on 16 vCPUs (AMD EPYC).", "DD-RSH-CAM single point, with a search for lower states, in our DFT code (54 atoms): 211 s on 8 vCPUs (AMD EPYC).", "DD-RSH-CAM relaxation, with a search for lower states, in our DFT code, 3 runs (54 atoms): 161 to 336 s each on 8 vCPUs (AMD EPYC).", "DD-RSH-CAM band edges of the host in our DFT code (2 atoms): 6 s on 16 vCPUs (AMD EPYC).", "HSE06 single point of a reference in our DFT code, 2 runs (1 atoms): 14 to 15 s each on 8 vCPUs (AMD EPYC, Intel Xeon).", "r²SCAN+rVV10 single point, with a search for lower states, in our DFT code, 2 runs (54 atoms): 29 to 70 s each on 8 vCPUs (AMD EPYC, Intel Xeon).", "r²SCAN+rVV10 single point of a reference in our DFT code, 2 runs (1 atoms): 2 to 5 s each on 8 vCPUs (AMD EPYC, Intel Xeon)."]}